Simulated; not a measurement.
{"formula": "Cu2HgSnSe3S", "space_group": "Cm", "property": "orbital make-up of the electronic states", "method": {"name": "r²SCAN, with Löwdin's projections of the states", "program": "our DFT code", "known_error": "In our tests on 61 crystals, our DFT code and VASP agreed within 0.05 eV on a centre and 1 point on a share nine times in ten, but another choice of orbitals often changes a share by 10 to 60% of itself, and typically moves a centre by 0.1 eV, or by 0.3 for an early metal's d and 0.7 for a metal's p."}, "notes": ["Our DFT code projects the states on free atoms' orbitals, made orthogonal by Löwdin's method, and our own script averages over energy, so counts and shares are approximate.", "A shell's centre is the mean energy of the middle 80% of its filled states, over all its element's atoms, and its marks are the means around their 10% and 90% points. Its count includes its share of the bonds, so a formally empty shell has one too.", "Energies are from the Fermi level, and states are counted down to −12 eV, or −17 for Hg 5d, Sn 5s, Sn 5p, Se 4p and S 3p. A shell may have gaps between its marks, so its centre is a mean and needn't be a level. Weight in a distant band can pull a mark far out, and the centre too.", "Densities of states are of both spins, and are converged to about 5%, except beside narrow peaks and in dips. Those at the Fermi level are averaged over about 0.1 eV, so beside a steep edge they take in its tail.", "The rest of the states lies in shells that aren't named, such as most elements' outer s, or in no orbital, as between the atoms. Most metals' empty p shells aren't projected on, so their neighbours' counts and shares take in part of that weight.", "These states are calculated without spin–orbit coupling, which would split Hg 5d, Se 4p and Sn 5p.", "The remaining notes are on the crystal's structure and ground state.", "r²SCAN puts Cu's and Ag's filled d levels too high, so such a compound's gap is typically 0.6 to 1.1 eV too narrow, and can close."], "values": {"filled_shells": {"Cu 3d": {"electrons_per_atom": 9.8, "centre_eV": -1.98, "lower_mark_eV": -3.7, "upper_mark_eV": -0.9}, "Hg 5d": {"electrons_per_atom": 10.0, "centre_eV": -7.31, "lower_mark_eV": -7.6, "upper_mark_eV": -6.0}, "Sn 5s": {"electrons_per_atom": 1.3, "centre_eV": -8.65, "lower_mark_eV": -14.5, "upper_mark_eV": -4.2}, "Sn 5p": {"electrons_per_atom": 2.0, "centre_eV": null, "lower_mark_eV": null, "upper_mark_eV": -1.8}, "Se 4p": {"electrons_per_atom": 4.7, "centre_eV": -3.63, "lower_mark_eV": -6.4, "upper_mark_eV": -1.0}, "S 3p": {"electrons_per_atom": 4.8, "centre_eV": -4.13, "lower_mark_eV": -6.7, "upper_mark_eV": -1.2}}, "states_at_the_fermi_level_per_eV_per_atom": 0.006, "mean_states_per_eV_per_atom_in_ranges_from_the_fermi_level": {"−1.5 to 0 eV": 0.76, "−0.3 to 0 eV": 0.14, "0 to 0.3 eV": 0.003, "0 to 1.5 eV": 0.17}, "shares_at_the_fermi_level_percent": {"Cu 3d": 43, "Se 4p": 41, "S 3p": 11, "Hg 5d": 1, "Sn 5p": 1, "the rest": 3}, "states_at_the_fermi_level_per_eV_per_atom_of_its_element": {"Cu 3d": 0.011, "Hg 5d": 0.001, "Sn 5s": 0.0, "Sn 5p": 0.0, "Se 4p": 0.007, "S 3p": 0.006}}, "structure": {"cell": {"a": 8.184, "b": 8.199, "c": 6.979, "beta": 125.59}, "sites": [["Cu", "4b", 0, 0.2355, 0], ["Hg", "2a", 0.4896, 0, 0.4817], ["Sn", "2a", 0.9986, 0, 0.4839], ["Se", "2a", 0.611, 0, 0.1989], ["Se", "4b", 0.1371, 0.243, 0.7716], ["S", "2a", 0.098, 0, 0.2106]], "relaxed_in": "r²SCAN", "starting_structure": "a calculated one from the Open Quantum Materials Database"}, "ground_state": {"method": "r²SCAN", "program": "our DFT code", "energy_above_hull_meV_per_atom": 11, "magnetic_order": "none"}, "notes_on_the_results": {"notes": ["Part of Sn 5p lies far down, among the s bands, which pull its lower mark down to −13.9 eV, and can pull its centre too, which comes out at −5.96 eV, so neither is given as a value.", "Within 1.5 eV of the Fermi level the density of states, per eV and atom and averaged over about 0.1 eV, is highest (1.31) at −1.45 eV. It stays above half of that from −2.18 to −0.48 eV. Within 1.5 eV of the Fermi level it is lowest (0.003) at +0.10 eV."]}, "run_times": {"this_property": ["Our DFT code, r²SCAN single point with density of states (8 atoms, 294 k-points, 2,028-point k-mesh for the density of states): 65 s on 16 vCPUs (AMD EPYC)."]}}